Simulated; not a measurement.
{"formula": "Mg2Pd2Sn", "space_group": "Immm", "property": "orbital make-up of the electronic states", "method": {"name": "r²SCAN, with Löwdin's projections of the states", "program": "our DFT code", "known_error": "In our tests on 61 crystals, our DFT code and VASP agreed within 0.05 eV on a centre and 1 point on a share nine times in ten, but another choice of orbitals often changes a share by 10 to 60% of itself, and typically moves a centre by 0.1 eV, or by 0.3 for an early metal's d and 0.7 for a metal's p."}, "notes": ["Our DFT code projects the states on free atoms' orbitals, made orthogonal by Löwdin's method, and our own script averages over energy, so counts and shares are approximate.", "A shell's centre is the mean energy of the middle 80% of its filled states, over all its element's atoms, and its marks are the means around their 10% and 90% points. Its count includes its share of the bonds, so a formally empty shell has one too.", "Energies are from the Fermi level, and states are counted down to −12 eV, or −17 for Sn 5s and Sn 5p. A shell may have gaps between its marks, so its centre is a mean and needn't be a level. Weight in a distant band can pull a mark far out, and the centre too.", "Densities of states are of both spins, and are converged to about 5%, except beside narrow peaks and in dips. Those at the Fermi level are averaged over about 0.1 eV, so beside a steep edge they take in its tail.", "The rest of the states lies in shells that aren't named, such as most elements' outer s, or in no orbital, as between the atoms. Most metals' empty p shells aren't projected on, so their neighbours' counts and shares take in part of that weight.", "These states are calculated without spin–orbit coupling, which would split Sn 5p."], "structure": {"cell": {"a": 4.381, "b": 5.612, "c": 7.603}, "sites": [["Mg", "4i", 0, 0, 0.3078], ["Pd", "4g", 0, 0.2629, 0], ["Sn", "2b", 0, 0.5, 0.5]], "relaxed_in": "r²SCAN", "starting_structure": "a guess, made by putting other elements into a known structure and scaling its cell"}, "values": {"filled_shells": {"Pd 4d": {"electrons_per_atom": 9.5, "centre_eV": -3.39, "lower_mark_eV": -4.8, "upper_mark_eV": -2.1}, "Sn 5s": {"electrons_per_atom": 1.6, "centre_eV": -7.81, "lower_mark_eV": -9.4, "upper_mark_eV": -1.8}, "Sn 5p": {"electrons_per_atom": 3.4, "centre_eV": -3.38, "lower_mark_eV": -5.7, "upper_mark_eV": -0.5}}, "states_at_the_fermi_level_per_eV_per_atom": 0.37, "mean_states_per_eV_per_atom_in_ranges_from_the_fermi_level": {"−1.5 to 0 eV": 0.36, "−0.3 to 0 eV": 0.38, "0 to 0.3 eV": 0.38, "0 to 1.5 eV": 0.29}, "shares_at_the_fermi_level_percent": {"Sn 5p": 38, "Pd 4d": 23, "Sn 5s": 3, "the rest": 36}, "states_at_the_fermi_level_per_eV_per_atom_of_its_element": {"Pd 4d": 0.21, "Sn 5s": 0.059, "Sn 5p": 0.7}}, "ground_state": {"method": "r²SCAN", "program": "our DFT code", "energy_above_hull_meV_per_atom": 90, "magnetic_order": "none"}, "notes_on_the_results": {"notes": ["Within 1.5 eV of the Fermi level the density of states, per eV and atom and averaged over about 0.1 eV, is highest (0.40) at the lower end of that range. Within 1.5 eV of the Fermi level it is lowest (0.19) at +1.05 eV.", "The remaining notes are on the crystal's structure and ground state.", "Another structure of this formula, one from Alexandria in space group P4/mbm, lies 26 meV per atom below the crystal."]}, "run_times": {"this_property": ["Our DFT code, r²SCAN single point with density of states (5 atoms, 10×10×10 k-mesh, 19×19×19 k-mesh for the density of states): 17 s on 16 vCPUs (AMD EPYC)."]}}